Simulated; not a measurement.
{"formula": "MgB2C2", "space_group": "Pnnm", "property": "Seebeck coefficient against doping and temperature", "of": {"carriers": "electrons"}, "method": {"name": "Boltzmann equation at a constant relaxation time, on r²SCAN's bands with spin–orbit coupling", "program": "The DFT code and BoltzTraP2 26.3.1", "known_error": "In our only tests with gaps over 1 eV in r²SCAN, on three oxides and TiCoSb, whose gaps reach 2.2 eV, it fell short of all 14 measured coefficients, typically by a third."}, "notes": ["BoltzTraP2 interpolated the bands from 593 k-points that symmetry leaves distinct, and misses further points near the edges by about 4 meV.", "Each mass is that of one parabolic band with as many electrons and the same conductivity or Seebeck coefficient.", "The values without an axis are for grains of all orientations side by side.", "While one sign of carrier conducts, the coefficient depends on how the relaxation time changes with energy, and not on its length. The second set of values has scattering in proportion to the density of states, which in doped crystals missed measurements by more, nearly always falling short, and sometimes had the wrong sign.", "Doping only moves the Fermi level in the static crystal's bands, which is crude at 10²¹ per cm³. Phonon drag and polarons are left out, and whether the crystal can be so doped or so heated isn't calculated.", "The remaining notes are on the crystal's structure and ground state.", "The gap in r²SCAN is typically 20 to 30% too narrow, by our tests."], "caution": "Some of these results are doubtful; see the notes after them.", "values": {"net_doping_per_cm3": [1e+18, 1e+19, 1e+20, 1e+21], "seebeck_coefficient_microvolt_per_K": {"300 K": [-566, -369, -185, -67], "600 K": [-674, -476, -284, -132], "900 K": [-745, -547, -352, -178]}, "seebeck_coefficient_with_scattering_by_density_of_states_microvolt_per_K": {"300 K": [-502, -307, -134, -13], "600 K": [-600, -402, -211, -53], "900 K": [-659, -461, -267, -98]}, "seebeck_coefficient_by_axis_microvolt_per_K": {"a": {"300 K": [-557, -360, -176, -52], "600 K": [-653, -455, -262, -106], "900 K": [-716, -518, -323, -151]}, "b": {"300 K": [-610, -413, -228, -88], "600 K": [-726, -528, -333, -158], "900 K": [-785, -586, -389, -200]}, "c": {"300 K": [-572, -375, -192, -78], "600 K": [-691, -494, -302, -154], "900 K": [-769, -571, -376, -200]}}, "conductivity_over_relaxation_time_1e18_per_ohm_m_s": {"300 K": [0.045, 0.45, 4.4, 41], "600 K": [0.043, 0.43, 4.2, 39], "900 K": [0.04, 0.4, 4.0, 37]}, "conductivity_over_relaxation_time_by_axis_1e18_per_ohm_m_s": {"a": {"300 K": [0.086, 0.85, 8.3, 64], "600 K": [0.074, 0.73, 7.1, 56], "900 K": [0.061, 0.61, 5.9, 49]}, "b": {"300 K": [0.011, 0.12, 1.3, 21], "600 K": [0.016, 0.16, 1.7, 22], "900 K": [0.019, 0.19, 1.9, 21]}, "c": {"300 K": [0.037, 0.37, 3.7, 39], "600 K": [0.038, 0.39, 3.9, 40], "900 K": [0.04, 0.4, 4.0, 41]}}, "undoped_seebeck_coefficient_microvolt_per_K": {"900 K": -203}, "undoped_seebeck_coefficient_with_scattering_by_density_of_states_microvolt_per_K": {"900 K": 220}, "undoped_seebeck_coefficient_by_axis_microvolt_per_K": {"a": {"900 K": -258}, "b": {"900 K": -446}, "c": {"900 K": -46}}, "undoped_conductivity_over_relaxation_time_1e18_per_ohm_m_s": {"900 K": 0.00061}, "undoped_conductivity_over_relaxation_time_by_axis_1e18_per_ohm_m_s": {"a": {"900 K": 0.00088}, "b": {"900 K": 0.00025}, "c": {"900 K": 0.00069}}, "undoped_carriers_of_each_sign_per_cm3": {"900 K": 8800000000000000.0}, "fermi_level_above_the_conduction_band_bottom_eV": {"300 K": [-0.1, -0.04, 0.03, 0.19], "600 K": [-0.27, -0.15, -0.02, 0.16], "900 K": [-0.46, -0.28, -0.09, 0.13]}, "conductivity_mass_in_electron_masses": {"300 K": [0.63, 0.63, 0.64, 0.68], "600 K": [0.66, 0.66, 0.66, 0.71], "900 K": [0.71, 0.71, 0.71, 0.76]}, "seebeck_mass_in_electron_masses": {"300 K": [1.8, 1.8, 1.8, 2.3], "600 K": [2.0, 2.0, 2.1, 2.6], "900 K": [2.3, 2.3, 2.4, 2.6]}, "highest_power_factor_over_relaxation_time_1e10_W_per_m_K2_s": {"300 K": 18, "600 K": 69, "900 K": 120}, "doping_at_that_power_factor_per_cm3": {"300 K": 1e+21, "600 K": 1e+21, "900 K": 1e+21}, "seebeck_coefficient_at_that_power_factor_microvolt_per_K": {"300 K": -67, "600 K": -132, "900 K": -178}, "with_a_coefficient_of_at_least_100_microvolt_per_K": {"highest_power_factor_over_relaxation_time_1e10_W_per_m_K2_s": {"300 K": 17}, "doping_at_that_power_factor_per_cm3": {"300 K": 3e+20}, "seebeck_coefficient_at_that_power_factor_microvolt_per_K": {"300 K": -118}}, "gap_of_these_bands_eV": 1.58}, "structure": {"cell": {"a": 4.616, "b": 7.204, "c": 2.766}, "sites": [["Mg", "2a", 0, 0, 0], ["B", "4g", 0.3819, 0.23, 0], ["C", "4g", 0.2869, 0.7205, 0]], "relaxed_in": "r²SCAN", "starting_structure": "a calculated one from the Materials Project"}, "ground_state": {"method": "r²SCAN", "program": "dft", "energy_above_hull_meV_per_atom": 0, "magnetic_order": "none"}, "notes_on_the_results": {"notes": ["The bands have a gap of 1.58 eV, against a gap of 1.58 eV without spin–orbit coupling.", "Within 0.3 eV of their bottom, the conduction bands have minima at a point near k = (0, 0, 0.26) (2 valleys), at a point near k = (0, 0.5, 0.36) (2 valleys, 0.13 eV higher) and at a point near k = (0.5, 0.35, 0.5) (2 valleys, shared by 2 bands, 0.23 eV higher). Here k is in the reciprocal axes of the conventional cell. Valleys with a barrier of under 15 meV between them count as one.", "The undoped values hang on the gap, and the coefficient above all on the assumption that electrons and holes have the same relaxation time. At 900 K the two sets disagree even in its sign, so the bands alone don't settle it. At 900 K they hold only for a perfect crystal, since a real one's defects can outnumber so few carriers. At 900 K the coefficient can be tens of μV/K off, since the sums count no state over 18 kT from the Fermi level. At 300 and 600 K the gap is too wide for the sums to give them.", "The highest power factor is sought among the dopings of 10¹⁷ to 10²¹ per cm³ that give the coefficient the carriers' own sign, and leave the Fermi level within 0.5 eV of the gap. At 300, 600 and 900 K it is still rising at one of those limits. At 300 K its coefficient is under 100 μV/K in size, so the carriers' own conduction of heat would leave a poor thermoelectric."]}, "run_times": {"this_property": ["r²SCAN+SOC single point with band energies, 3 runs (10 atoms, 96 k-points): from 8 s (bands at 84 k-points) to 15 s (bands at 254 k-points) on 16 vCPUs (AMD EPYC), summing to 38 s.", "r²SCAN+SOC single point with band energies (10 atoms, 96 k-points, bands at 6 k-points): 10 s on 4 vCPUs (AMD EPYC).", "BoltzTraP2, band interpolation and Boltzmann transport (10 atoms, 8 bands, 593 irreducible k-points): 30 s on 4 vCPUs (Intel Xeon).", "BoltzTraP2, band interpolation and search for valleys (10 atoms, 8 bands, 593 irreducible k-points): 31 s on 4 vCPUs (Intel Xeon).", "Together these used 15 vCPU-minutes."]}}